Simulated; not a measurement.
{"formula": "LaRhPdSbAs", "space_group": "P4/nmm", "property": "band gap", "method": {"name": "HSE06, without phonons or spin–orbit coupling, but for the values that name the coupling", "program": "dft", "known_error": "In our tests HSE06 closed several narrow gaps, of up to 0.3 eV, and an optical one of 0.75 eV. A zero can also be false where the real crystal has a lower symmetry."}, "structure": {"origin_choice": 2, "cell": {"a": 4.518, "c": 10.144}, "sites": [["La", "2c", 0.25, 0.25, 0.2664], ["Rh", "2c", 0.25, 0.25, 0.5984], ["Pd", "2a", 0.75, 0.25, 0], ["Sb", "2c", 0.25, 0.25, 0.8565], ["As", "2b", 0.75, 0.25, 0.5]], "relaxed_in": "r²SCAN", "starting_structure": "a calculated one from the Open Quantum Materials Database"}, "values": {"band_gap_eV": 0.0, "band_gap_with_spin_orbit_eV": 0.0}, "ground_state": {"method": "r²SCAN", "program": "dft", "energy_above_hull_meV_per_atom": 0, "band_gap_eV": 0.0, "band_gap_with_spin_orbit_eV": 0.0, "magnetic_order": "none"}, "notes_on_the_results": {"notes": ["When HSE06 is made self-consistent with spin–orbit coupling, there is still no gap."]}, "run_times": {"this_property": ["HSE06 single point with band energies (10 atoms, 72 k-points, bands at 6 k-points): 27 s on 16 vCPUs (AMD EPYC).", "r²SCAN+SOC single point with band energies (10 atoms, 128 k-points, with a search for the band edges over many further k-points): 26 s on 16 vCPUs (AMD EPYC).", "HSE06+SOC single point with band energies (10 atoms, 72 k-points, bands at 3 k-points): 2.5 min on 32 vCPUs (AMD EPYC).", "Together these used 94 vCPU-minutes."]}}